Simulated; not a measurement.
{"defect": "interstitial H", "place": "3.0 Å into the In₀.₅Ga₀.₅As from interface 1, the (001) interface of In₀.₅Ga₀.₅As under In₀.₅Al₀.₅As", "stack": "In₀.₅Al₀.₅As on In₀.₅Ga₀.₅As(001)", "series": ["interstitial H in a stack of In₀.₅Al₀.₅As on In₀.₅Ga₀.₅As(001), by its depth at interface 1, the (001) interface of In₀.₅Ga₀.₅As under In₀.₅Al₀.₅As"], "model": "The clean cell has 192 atoms and is 11.8 × 11.8 Å in the plane. It repeats 19 Å of In₀.₅Ga₀.₅As and 16 Å of In₀.₅Al₀.₅As, with no vacuum. The cell is a coherent (001) superlattice of 19 Å of In₀.₅Ga₀.₅As and 16 Å of In₀.₅Al₀.₅As, with InP's r²SCAN lattice constant in the plane (a = 5.907 Å). The In₀.₅Ga₀.₅As is stretched by 0.3%. The In₀.₅Al₀.₅As is stretched by 0.3%. An alloy is ordered, so that each site's four neighbours have their sublattice's mean composition, and its band edges differ somewhat from a random one's. It was built from the ideal lattices, and r²SCAN relaxed its atoms and its period.", "method": "Plane-wave PAW DFT in our DFT code, with waves that fade out about a cutoff of 510 eV and end at 561, the one k-point (¼, ¼, ¼) and 0.01 eV of Gaussian smearing. The meta-GGA r²SCAN and the screened hybrid HSE06 each relaxed all the atoms, at a fixed lattice. The learned potential PET-MAD, which knows no charge, relaxed 74 starts near this site and proposed 28 forms. Rough neutral single points, and then the relaxed states' orbitals, suggested which charges could be stable with the Fermi level between about -0.2 and 1.2 eV on HSE06's scale below. No charge past ±4 was tried, nor past ±2 in a cell that differs from the clean one only by an O atom or an added H. r²SCAN relaxed the likeliest forms, and some that were built by rule, with the charge +1, 0 or −1. In each charge that it held, it also relaxed any new form among the lowest two that another learned potential found from those forms and 32 or more distortions. That search had two rounds, whose starts and forms are counted together, repeats included. The second had more and other distortions, and handed up to twice as many forms to r²SCAN. HSE06 relaxed the lowest of them and further starts, with the charge +1, 0 or −1. Each charge's lowest state was then solved again, in every functional, with a free spin and a search for lower electronic states. A charge counts only if it stays at the defect. Its periodic images are removed by this study's own solution of Komsa and Pasquarello's model, with a Gaussian charge and a fitted dipole between layers of calculated permittivity, lined up at the far atoms. As a check, HSE06 relaxed each state again in a cell of twice the area, without that search. A layer's band edges are calculated apart, in the same functional on a k-mesh, and lined up by the potential at its inner atoms. They are the bulk material's, and lack a thin layer's confinement, though a monolayer's are those of the lone sheet. A crystal's have r²SCAN's shift from spin–orbit coupling, which nothing else has, and a glass's lie in the tails of its bands. No energy has vibrations or temperature.", "known_errors": "Against 10 measured levels of dangling bonds at Si and SiC under SiO₂, HSE06 was 0.58 eV off on average (28% of the gap). That failed our check, as it did no better between like cases than predicting no change. On Si its +1/0 levels were on average 0.31 eV too low (28%), and its 0/−1 levels 0.13 eV too high (12%). On SiC those of a C adatom over a second-layer C, which may not be the measured centre, were 2.01 eV too high (62%). Against 46 measured levels of main-group defects in bulk crystals, placed in the middle of such stacks' channels, HSE06 gave a value for 43, and was 0.13 eV off on average (7% of the gap). That missed our marks, but beat predicting no change between like cases. Against 24 measured levels of transition metals placed likewise, HSE06 was 0.18 eV off on average (13% of the gap). That passed our check. Against 7 measured valence offsets of heterojunctions, HSE06 was 0.12 eV off on average (23% of their size). That missed our marks, but beat predicting no change between like cases. HSE06's isotropic hyperfine couplings were a median of 22% from 9 measured ones. That missed our marks, but beat predicting no change between like cases. This stack's HSE06 barrier for holes from In₀.₅Ga₀.₅As into In₀.₅Al₀.₅As, as a mean over its interfaces, is 0.00 eV (1%) over the median of 2 laboratories' measurements. A 4×4 k-mesh moved r²SCAN's formation energies of seven defects by up to 0.03 eV (about 1%) in a stack on Si that is 12 Å wide, and a Si vacancy's by 0.18 eV (about 5%) in one of 11 Å. The search for forms had one round unless the method says two, and it can miss a lower one, above all in a glass. After one round, a harder search put some charge over 0.1 eV lower in r²SCAN in 18 of 70 random defects, by 0.55 eV on average (19% of those formation energies) and up to 1.3. After two, a third round did so in 8 of 50 others, by 0.47 eV on average (23% of those formation energies) and up to 1.0. A state with fewer than two unpaired electrons had our DFT code's light search for lower electronic states, and its standard one lowered none of 180 such states. In 139 defects, VASP's r²SCAN levels on the same structures differed by 0.02 eV on average (0.8% of the first layer's HSE06 gap).", "notes": ["At a level outside the gap of In₀.₅Ga₀.₅As, one of the two charges would in time give its carrier to those bands. It stays at the defect here, since this thin cell's gap is wider or its own atoms hold it."], "conventions": "Edges, levels and orbitals count from each functional's own valence edge of In₀.₅Ga₀.₅As, where that layer comes nearest to the defect. A formation energy has the Fermi level there, and exchanges atoms with H₂ molecules. Atoms keep their numbers in the clean stack. The near atoms' places count from the defect's centre, with z across the layers. Each is at its periodic image nearest that, so a bond may cross the cell's edge. An IAO charge is an atom's charge in our DFT code's intrinsic atomic orbitals. A distortion includes any shift of whole layers against each other, which so small a cell can exaggerate.", "band_edges_eV": {"HSE06": {"In₀.₅Ga₀.₅As": {"valence": 0.0, "conduction": 0.51}, "In₀.₅Al₀.₅As": {"valence": -0.22, "conduction": 1.11}}, "HISS": {"In₀.₅Ga₀.₅As": {"valence": 0.0, "conduction": 0.83}, "In₀.₅Al₀.₅As": {"valence": -0.24, "conduction": 1.47}}, "TASK": {"In₀.₅Ga₀.₅As": {"valence": 0.0, "conduction": 0.82}, "In₀.₅Al₀.₅As": {"valence": -0.26, "conduction": 1.62}}, "r²SCAN": {"In₀.₅Ga₀.₅As": {"valence": 0.0, "conduction": 0.19}, "In₀.₅Al₀.₅As": {"valence": -0.22, "conduction": 0.85}}, "G₀W₀ from HSE06, in the bulk crystal, on HSE06's scale, with no like correction to the defect's levels": {"known_error": "G₀W₀'s edges aren't shown to be better than the hybrids'. It has no vertex terms or vibrations, its gap of Si is 1.41 eV, or 26% over the 1.12 measured at room temperature, and a start from r²SCAN made seven crystals' gaps 6 to 15% narrower.", "In₀.₅Ga₀.₅As": {"valence": -0.54, "conduction": 0.13}, "In₀.₅Al₀.₅As": {"valence": -0.81, "conduction": 0.78}}}, "lowest held charges as the Fermi level rises through the gap of In₀.₅Ga₀.₅As": {"HSE06": ["+1"], "HISS": ["+1"], "TASK": ["+1", "−1"], "r²SCAN": ["+1"]}, "charge_transition_levels": [{"charges": "+1/0", "eV": {"HSE06": 1.07, "HISS": 1.25, "TASK": 1.04, "r²SCAN": 0.79}, "against In₀.₅Ga₀.₅As": {"over the conduction edge": ["HSE06", "HISS", "TASK", "r²SCAN"]}, "in_HSE06": {"both_charges_can_be_the_lowest": false, "mass_weighted_distortion_angstrom_root_u": 3.1, "from the edges of In₀.₅Ga₀.₅As, eV": {"over_valence": 1.07, "under_conduction": -0.55}, "from the edges of In₀.₅Al₀.₅As, eV": {"over_valence": 1.29, "under_conduction": 0.04}, "at the fixed atoms of charge 0": {"vertical_level_eV": 0.69, "relaxation_energy_eV": 0.38}, "eV in a cell of twice the area": 1.12}}, {"charges": "+1/−1", "eV": {"HSE06": 0.75, "HISS": 0.95, "TASK": 0.68, "r²SCAN": 0.52}, "against In₀.₅Ga₀.₅As": {"over the conduction edge": ["HSE06", "HISS", "r²SCAN"], "in the gap": ["TASK"]}, "in_HSE06": {"both_charges_can_be_the_lowest": true, "mass_weighted_distortion_angstrom_root_u": 11.8, "note": "The two charges differ in their bonds, so the distortion and any relaxation energy include that rebonding, which may have a barrier.", "from the edges of In₀.₅Ga₀.₅As, eV": {"over_valence": 0.75, "under_conduction": -0.24}, "from the edges of In₀.₅Al₀.₅As, eV": {"over_valence": 0.97, "under_conduction": 0.36}, "eV in a cell of twice the area": 0.75}}, {"charges": "0/−1", "eV": {"HSE06": 0.43, "HISS": 0.65, "TASK": 0.33, "r²SCAN": 0.26}, "against In₀.₅Ga₀.₅As": {"in the gap": ["HSE06", "HISS", "TASK"], "over the conduction edge": ["r²SCAN"]}, "in_HSE06": {"both_charges_can_be_the_lowest": false, "mass_weighted_distortion_angstrom_root_u": 11.0, "note": "The two charges differ in their bonds, so the distortion and any relaxation energy include that rebonding, which may have a barrier.", "from the edges of In₀.₅Ga₀.₅As, eV": {"over_valence": 0.43, "under_conduction": 0.08}, "from the edges of In₀.₅Al₀.₅As, eV": {"over_valence": 0.65, "under_conduction": 0.68}, "eV in a cell of twice the area": 0.39}}], "U = E(q+1) + E(q−1) − 2E(q), in eV, by q": {"0": {"HSE06": -0.64, "HISS": -0.61, "TASK": -0.71, "r²SCAN": -0.53}}, "charge_states": [{"charge": "+1", "formation_energy_eV": {"HSE06": 0.62, "HISS": 0.46, "r²SCAN": 0.81}, "in_HSE06": {"net_spin_moment_mu_B": 0, "atoms": [{"atom": "H193", "bonds_angstrom": {"As86": 1.531}, "iao_charge": -0.04}, {"atom": "As86", "bonds_angstrom": {"H193": 1.531, "Ga78": 2.485, "In92": 2.636, "In75": 2.636}, "bond_angles_degrees": [99.2, 103.3, 104.2, 111.6, 117.6, 117.7], "iao_charge": -0.01, "iao_charge_in_the_clean_stack": -0.17}, {"atom": "Ga93", "bonds_angstrom": {"As101": 2.418, "As81": 2.432, "As98": 2.435}, "bond_angles_degrees": [117.1, 117.3, 121.0], "iao_charge": 0.22, "iao_charge_in_the_clean_stack": 0.11}], "new_bonds_angstrom": {"As86–H193": 1.53}, "broken_bonds_angstrom": {"As86–Ga93": 3.54}, "largest_move_of_a_host_atom_angstrom": {"within 5 Å": 0.59, "beyond": 0.11}, "included_correction_for_periodic_images_eV": 0.03, "near_atoms_angstrom": {"H193": [-0.16, -0.15, -0.08], "As86": [0.82, -0.97, -0.92], "Ga93": [-1.08, 1.15, 1.18], "As81": [-2.17, 2.32, -0.65], "In75": [2.26, 0.85, -2.19], "As98": [-2.18, -0.68, 2.34], "In92": [2.25, -2.24, 0.89], "Ga78": [-0.8, -2.29, -2.25], "As101": [0.63, 2.36, 2.39], "As66": [-2.13, -0.69, -3.59], "As82": [-2.14, -3.63, -0.65], "As69": [0.58, 2.27, -3.59], "As102": [0.57, -3.63, 2.31], "In73": [-3.73, 0.76, -2.1], "In90": [-3.74, -2.15, 0.81], "Ga77": [-0.75, 3.77, -2.12], "Al110": [-0.76, -2.14, 3.79]}}, "change of HSE06's formation energy in a cell of twice the area, eV": 0.02, "higher_forms_without_the_electronic_search": {"HSE06": [{"eV_higher": 0.06, "net_spin_moment_mu_B": 0, "new_bonds_angstrom": {"As86–H193": 1.52, "In92–H193": 2.09}, "broken_bonds_angstrom": {"As86–In92": 3.54}}], "r²SCAN": [{"eV_higher": 0.04, "net_spin_moment_mu_B": 0, "new_bonds_angstrom": {"As86–H193": 1.54}, "broken_bonds_angstrom": {"Ga78–As86": 3.49}}, {"eV_higher": 0.14, "net_spin_moment_mu_B": 0, "new_bonds_angstrom": {"In90–H193": 2.05, "As98–H193": 1.53}, "broken_bonds_angstrom": {"In90–As98": 3.51}}]}}, {"charge": "0", "formation_energy_eV": {"HSE06": 1.69, "HISS": 1.71, "r²SCAN": 1.6}, "in_HSE06": {"net_spin_moment_mu_B": 1, "atoms": [{"atom": "H193", "bonds_angstrom": {"As86": 1.703, "Ga93": 1.719}, "bond_angles_degrees": [178.3], "iao_charge": -0.06}, {"atom": "As86", "bonds_angstrom": {"H193": 1.703, "Ga78": 2.442, "In92": 2.592, "In75": 2.599}, "bond_angles_degrees": [96.5, 98.9, 104.1, 112.9, 119.0, 119.4], "iao_charge": -0.1, "iao_charge_in_the_clean_stack": -0.17}, {"atom": "Ga93", "bonds_angstrom": {"H193": 1.719, "As101": 2.454, "As81": 2.468, "As98": 2.481}, "bond_angles_degrees": [100.8, 101.2, 109.8, 112.6, 113.4, 117.3], "iao_charge": 0.09, "iao_charge_in_the_clean_stack": 0.11}], "new_bonds_angstrom": {"As86–H193": 1.7, "Ga93–H193": 1.72}, "broken_bonds_angstrom": {"As86–Ga93": 3.42}, "largest_move_of_a_host_atom_angstrom": {"within 5 Å": 0.59, "beyond": 0.14}, "hirshfeld_spins": {"As86": 0.3, "Ga93": 0.2, "H193": 0.05}, "hyperfine_couplings_MHz": [{"atom": "Ga93", "isotope": "Ga-69", "isotropic": 1329.4, "principal_values": [1270.0, 1270.4, 1447.8]}, {"atom": "As86", "isotope": "As-75", "isotropic": 407.1, "principal_values": [297.0, 299.3, 624.9]}, {"atom": "As81", "isotope": "As-75", "isotropic": 122.7, "principal_values": [112.3, 115.3, 140.5]}, {"atom": "As98", "isotope": "As-75", "isotropic": 71.0, "principal_values": [59.7, 61.4, 91.8]}], "localised_orbitals": [{"eV": 0.75, "spin": "up", "filling": 1.0, "share_on_the_near_atoms": 0.7, "largest_shares": {"As86": 0.24, "H193": 0.15, "Ga93": 0.12, "As81": 0.04}}], "included_correction_for_periodic_images_eV": 0.0, "near_atoms_angstrom": {"H193": [0.0, 0.0, 0.0], "As86": [0.91, -1.05, -0.99], "Ga93": [-0.92, 1.02, 1.03], "As81": [-2.18, 2.34, -0.63], "In75": [2.28, 0.8, -2.2], "As98": [-2.18, -0.64, 2.36], "Ga78": [-0.77, -2.29, -2.24], "In92": [2.27, -2.26, 0.86], "As101": [0.59, 2.38, 2.41], "As66": [-2.12, -0.69, -3.58], "As82": [-2.13, -3.62, -0.65], "As69": [0.59, 2.25, -3.57], "In73": [-3.71, 0.79, -2.08], "As102": [0.57, -3.62, 2.31], "In90": [-3.71, -2.13, 0.84], "Ga77": [-0.77, 3.76, -2.1], "Al110": [-0.79, -2.13, 3.77]}}, "change of HSE06's formation energy in a cell of twice the area, eV": 0.07, "higher_forms_without_the_electronic_search": {"r²SCAN": [{"eV_higher": 0.13, "net_spin_moment_mu_B": 1, "new_bonds_angstrom": {"Ga78–H193": 1.71, "As86–H193": 1.71}, "broken_bonds_angstrom": {"Ga78–As86": 3.42}}, {"eV_higher": 0.27, "net_spin_moment_mu_B": 1, "new_bonds_angstrom": {"As82–H193": 1.58}}]}}, {"charge": "−1", "formation_energy_eV": {"HSE06": 2.12, "HISS": 2.36, "r²SCAN": 1.86}, "in_HSE06": {"net_spin_moment_mu_B": 0, "atoms": [{"atom": "H193", "bonds_angstrom": {"Ga93": 1.645}, "iao_charge": -0.18}, {"atom": "Ga93", "bonds_angstrom": {"H193": 1.645, "As81": 2.448, "As101": 2.477, "As86": 2.483}, "bond_angles_degrees": [89.6, 90.2, 90.9, 117.4, 118.8, 123.8], "iao_charge": 0.11, "iao_charge_in_the_clean_stack": 0.11}, {"atom": "As98", "bonds_angstrom": {"Al110": 2.449, "In105": 2.596, "In90": 2.598}, "bond_angles_degrees": [98.9, 102.6, 104.1], "iao_charge": -0.31, "iao_charge_in_the_clean_stack": -0.23}], "new_bonds_angstrom": {"Ga93–H193": 1.64}, "broken_bonds_angstrom": {"Ga93–As98": 3.1}, "largest_move_of_a_host_atom_angstrom": {"within 5 Å": 0.83, "beyond": 0.14}, "included_correction_for_periodic_images_eV": 0.03, "near_atoms_angstrom": {"As86": [0.62, -0.8, -0.69], "Ga93": [-0.3, 1.26, 0.34], "H193": [0.73, 2.17, -0.57], "As98": [-1.97, -0.57, 2.2], "In75": [2.17, 0.78, -2.08], "Ga78": [-0.79, -2.22, -2.12], "In92": [2.17, -2.2, 0.87], "As81": [-2.23, 2.35, -0.71], "As101": [0.6, 2.3, 2.41], "As66": [-2.13, -0.69, -3.57], "As69": [0.58, 2.25, -3.58], "As82": [-2.16, -3.64, -0.62], "In90": [-3.65, -2.11, 0.94], "In73": [-3.75, 0.76, -2.09], "Al110": [-0.85, -2.14, 3.72], "As102": [0.56, -3.66, 2.33], "Ga77": [-0.79, 3.76, -2.13], "In105": [-3.65, 0.69, 3.72]}}, "change of HSE06's formation energy in a cell of twice the area, eV": 0.03, "higher_forms_without_the_electronic_search": {"r²SCAN": [{"eV_higher": 0.75, "net_spin_moment_mu_B": 0, "new_bonds_angstrom": {"Ga93–H193": 1.54}, "broken_bonds_angstrom": {"As86–Ga93": 4.08}}, {"eV_higher": 0.83, "net_spin_moment_mu_B": 0, "new_bonds_angstrom": {"Ga78–H193": 1.55}, "broken_bonds_angstrom": {"Ga78–As86": 4.1}}, {"eV_higher": 0.99, "net_spin_moment_mu_B": 0, "new_bonds_angstrom": {"As86–H193": 1.51, "In89–Ga93": 3.05, "Ga93–In105": 3.01}, "broken_bonds_angstrom": {"As86–Ga93": 4.37}}]}}], "agreement_of_the_functionals": {"formation_energies_of_one_sign": "3 of 3"}, "run_times": ["r²SCAN relaxation in our DFT code (192 atoms): 98 s on 16 vCPUs (AMD EPYC).", "search of the defect's forms with the learned potential PET-MAD, 2 runs (193 atoms): 125 to 275 s each on 16 vCPUs (AMD EPYC, Intel Xeon).", "r²SCAN single point with a search for lower states in our DFT code (192 atoms): 137 s on 32 vCPUs (AMD EPYC).", "r²SCAN rough single points on the proposed forms in our DFT code, 8 runs (193 atoms): 158 to 546 s each on 16 vCPUs (AMD EPYC 9755, Intel Xeon 6975P-C).", "r²SCAN relaxation in our DFT code, 19 runs (193 atoms): 13 to 34 s each on one H100.", "relaxations with a learned potential, and not DFT, 6 runs (193 atoms): 6 to 11 s each on one shared H100.", "r²SCAN single point with a search for lower states in our DFT code, 3 runs (193 atoms): 16 to 24 s each on one H100.", "HSE06 relaxation in our DFT code (192 atoms): 211 s on 32 vCPUs (AMD EPYC).", "HSE06 single point with a search for lower states in our DFT code (192 atoms): 59 s on one H200.", "HSE06 relaxation in our DFT code, 8 runs (193 to 385 atoms): 21 to 147 s each on one H100.", "HSE06 single point with a search for lower states in our DFT code, 4 runs (193 atoms): 64 to 90 s each on one H100.", "HISS single point with a search for lower states in our DFT code, 4 runs (192 to 193 atoms): 80 to 88 s each on one H100.", "TASK single point with a search for lower states in our DFT code, 3 runs (193 atoms): 18 to 23 s each on one H100.", "TASK single point with a search for lower states in our DFT code (192 atoms): 144 s on 32 vCPUs (AMD EPYC)."]}